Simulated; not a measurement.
{"formula": "Ti3AgC", "space_group": "Pm-3m", "property": "electric field gradients and quadrupole couplings", "method": {"name": "r²SCAN", "program": "dft", "known_error": "In our tests on 74 crystals, 83 quadrupole couplings of various elements lay typically 10% from the measured ones, and within 25% four times in five, though small ones can be far off."}, "notes": ["The gradients are for atoms at rest. Vzz is the tensor's principal value of largest size. A coupling is the size of eQVzz/h, for the isotope's tabulated quadrupole moment Q (Stone, IAEA, INDC(NDS)-0833, 2021)."], "values": {"sites": {"Ti": {"Vzz_1e21_V_per_m2": -11.6, "asymmetry": 0.0, "Vzz_axis": "along ⟨100⟩ (towards a neighbouring C)", "isotope": "49Ti", "quadrupole_coupling_size_MHz": 69.3, "highest_NQR_line_MHz": 14.8}, "Ag": {"Vzz_1e21_V_per_m2": 0.0}, "C": {"Vzz_1e21_V_per_m2": 0.0}}}, "structure": {"cell": {"a": 4.186}, "sites": [["Ti", "3c", 0, 0.5, 0.5], ["Ag", "1a", 0, 0, 0], ["C", "1b", 0.5, 0.5, 0.5]], "relaxed_in": "r²SCAN", "starting_structure": "a calculated one from the Alexandria database"}, "ground_state": {"method": "r²SCAN", "program": "dft", "energy_above_hull_meV_per_atom": 35, "magnetic_order": "none"}, "notes_on_the_results": {"notes": ["Among the atoms of Ti, Vzz lies along 3 different directions."]}, "run_times": {"this_property": ["r²SCAN single point with electric field gradients, 2 runs (5 atoms): 8 s (2,916 k-points) and 10 s (5,488 k-points) on 4 vCPUs (AMD EPYC)."]}}